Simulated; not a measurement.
{"material": "amorphous Hf₈₀Zr₁₁Mg₉ oxynitride with 35% N", "nominal_atomic_percent": {"Hf": 30.47, "Mg": 3.43, "N": 21.67, "O": 40.24, "Zr": 4.19}, "how_its_cells_were_made": "The learned potential PET-MAD-S 1.6 cooled 6 melts of about 102 atoms (starting temperature 4200 to 4500 K) at 93 to 290 K/ps, with its pressure corrected to DFT's, to 45% of their starting temperature, and then to 300 K in a few ps. VASP, in r²SCAN+rVV10 without spin, then relaxed each glass's atoms and volume at 0 K. Springs kept the hot anions from pairing. So fast a quench leaves more disorder than a real glass has, and the composition may really crystallise or unmix.", "cell": "Number 3 of 6. One cell's values scatter about the glass's.", "atoms_in_the_cell": {"Hf": 31, "Mg": 3, "N": 22, "O": 42, "Zr": 5}, "structure": {"method": "A learned potential's quench, last relaxed in r²SCAN+rVV10 by our DFT code.", "cubic_cell_side_angstrom": 10.935, "positions_angstrom": {"Hf": [[0.62, 7.26, 1.09], [5.99, 4.18, 0.02], [0.84, 1.97, 9.78], [9.0, 0.71, 7.73], [7.47, 10.12, 2.83], [1.97, 9.81, 10.35], [2.96, 5.67, 3.5], [1.49, 8.59, 4.04], [8.19, 6.76, 1.11], [4.47, 4.09, 8.24], [4.33, 8.78, 8.47], [8.78, 3.68, 9.81], [4.72, 6.64, 5.9], [4.28, 6.89, 0.14], [7.58, 4.1, 6.76], [1.34, 10.75, 7.33], [1.99, 3.26, 6.38], [9.84, 9.17, 5.64], [4.28, 0.96, 8.09], [5.01, 3.55, 4.97], [7.27, 6.86, 8.48], [6.76, 9.24, 10.58], [8.47, 1.03, 0.57], [9.6, 8.91, 9.18], [6.35, 9.59, 5.86], [5.29, 1.25, 0.11], [0.13, 3.51, 1.57], [0.18, 10.64, 1.98], [2.9, 2.34, 1.92], [1.7, 4.91, 9.98], [0.2, 1.34, 4.6]], "Mg": [[10.52, 5.23, 7.82], [7.6, 1.26, 4.79], [8.08, 4.28, 3.73]], "N": [[4.96, 5.4, 3.98], [6.8, 8.41, 1.63], [9.94, 2.42, 0.17], [1.84, 3.15, 0.21], [8.49, 10.59, 9.68], [2.45, 0.59, 8.98], [5.88, 10.79, 4.21], [3.81, 8.95, 10.79], [0.0, 10.08, 4.03], [4.41, 10.27, 6.77], [8.2, 7.72, 10.14], [1.63, 9.14, 1.79], [5.66, 4.99, 6.67], [2.4, 3.95, 8.25], [4.21, 2.45, 6.65], [1.86, 1.09, 5.76], [7.01, 3.14, 5.04], [3.55, 0.51, 1.13], [10.34, 9.95, 7.51], [0.8, 1.62, 2.6], [7.14, 2.42, 10.84], [5.66, 7.67, 9.65]], "O": [[2.8, 7.09, 5.06], [8.13, 1.13, 2.78], [9.78, 7.52, 1.85], [9.91, 4.29, 3.04], [9.21, 10.21, 1.54], [2.02, 4.17, 2.64], [0.26, 8.61, 10.44], [6.47, 4.64, 9.05], [2.29, 6.6, 0.05], [4.1, 5.03, 10.1], [1.45, 9.1, 6.07], [7.32, 0.1, 6.8], [5.81, 5.88, 1.08], [0.71, 6.56, 8.66], [8.56, 8.04, 7.46], [2.22, 8.97, 8.47], [3.89, 7.28, 2.23], [4.73, 2.97, 1.15], [5.38, 10.66, 9.43], [1.14, 6.69, 3.1], [9.42, 0.92, 5.62], [3.56, 6.95, 7.61], [0.62, 0.29, 0.0], [5.89, 7.94, 7.15], [3.02, 4.47, 5.21], [7.68, 6.0, 2.97], [8.09, 9.27, 4.63], [10.81, 3.9, 9.2], [10.74, 7.43, 5.24], [5.63, 7.97, 4.66], [6.53, 10.87, 1.0], [8.67, 5.3, 8.24], [0.12, 5.33, 0.55], [8.29, 2.64, 8.02], [0.29, 3.3, 5.16], [4.88, 2.45, 9.39], [8.05, 4.92, 0.25], [0.06, 1.47, 7.94], [0.88, 5.35, 6.36], [3.14, 9.81, 3.91], [8.93, 5.06, 5.56], [3.96, 2.18, 3.78]], "Zr": [[1.63, 7.26, 7.05], [3.73, 9.59, 1.88], [3.93, 0.43, 4.94], [5.91, 6.9, 2.99], [10.67, 5.34, 4.65]]}}, "density": {"method": "The volume that VASP's r²SCAN+rVV10 gave after the learned potential's quench.", "known_error": "It was 4% from the measured density (root mean square) in 45 oxide glasses and dense films.", "g_per_cm3": 8.94}, "thermal_conductivity": {"method": "Calculated by the harmonic theory of Allen and Feldman, in r²SCAN+rVV10 without spin, by our plane-wave PAW DFT code. That relaxed the cell's atoms again at its volume, to 0.003 eV/Å, and found its force constants by perturbation theory, at 500 eV and Γ. They were interpolated to 4×4×4 wavevectors, with the long-ranged forces of the Born charges. A mode's diffusivity sums its couplings to the others by the heat flux, and we gave that sum's delta function a Gaussian's standard deviation of 1.1 meV, which is four spacings of the lower half of the modes. The modes have Bose–Einstein statistics, and the structure is frozen at every temperature. Anharmonicity, the long free paths of sound waves, any electrons' heat and a film's interfaces are left out.", "known_error": "It usually reads low, and it failed its check on films. For about 55 bulk oxide glasses at room temperature, it gave a median 0.8 of the measured value, and 0.65 to 1.1 for eight in ten. About a quarter of those were measured as diffusivities, which we multiplied by our own heat capacities. For 19 oxide and nitride films the median was 0.8 too, but that range was 0.5 to 1.6, and it predicted the changes between one laboratory's films no better than assuming none. In–Zn and In–Ga–Zn oxides read 0.45 to 0.75, and no oxide of Hf or Zr could be checked. Other temperatures are nearly unchecked, and the cold values can be much lower still, as Si₃N₄'s was at 100 K.", "at_300_k_w_per_m_k": 0.833, "along_x_y_and_z_at_300_k_w_per_m_k": [0.796, 0.856, 0.848], "by_temperature_w_per_m_k": {"100 K": 0.417, "150 K": 0.568, "200 K": 0.684, "250 K": 0.77, "300 K": 0.833, "400 K": 0.912, "500 K": 0.957, "600 K": 0.984}}, "dielectric_response": {"method": "Perturbation theory in r²SCAN+rVV10 by our DFT code, on a shifted 2×2×2 mesh, with the ions' part from the harmonic modes at Γ. One soft mode can dominate that part in a cell.", "known_error": "These weren't themselves checked against measurements. In 356 oxide cells both constants were a median 2% above those of a method in VASP, whose static constant erred by about 25% against measured oxides. That one was 1.6 to 1.8 times too high for five of nine films with much La or Zr, and only 0.4 to 0.6 of the four highest measured constants, those of Nb₂O₅, SrTa₂O₆, LaLuO₃ and a bismuth borate.", "electronic_dielectric_constant": 5.47, "static_dielectric_constant": 25.4, "mean_born_charges_e": {"Hf": 4.9, "Mg": 2.14, "N": -3.27, "O": -2.68, "Zr": 5.23}}, "notes_on_the_results": {"remarks": ["1 of the 6 melts showed Bragg peaks at first, and ended amorphous only when cooled again, faster."]}, "run_times": ["r²SCAN+rVV10 relaxation, perturbation theory with a field and Allen–Feldman sums in our DFT code (103 atoms): 965 s on 16 vCPUs (AMD EPYC)."]}